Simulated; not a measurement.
{"formula": "IrCuGe4", "space_group": "I4/mcm", "property": "Mössbauer parameters", "of": {"nucleus": "193Ir"}, "method": {"name": "r²SCAN", "program": "dft", "known_error": "These runs use's own PAW data, which differ from the ground state's."}, "notes": ["Spin–orbit coupling is left out, which can move the gradients at and beside Ir. In our tests it moved some heavy elements' by next to nothing, and Bi's in Bi₂Se₃ by over half."], "values": {"sites": {"Ir": {"isomer_shift_mm_per_s": -0.33, "quadrupole_splitting_mm_per_s": -0.11, "Vzz_1e21_V_per_m2": -0.72, "asymmetry": 0, "Vzz_axis": "along c (towards a neighbouring Cu)"}}}, "structure": {"cell": {"a": 6.077, "c": 10.308}, "sites": [["Ir", "4a", 0, 0, 0.25], ["Cu", "4c", 0, 0, 0], ["Ge", "16l", 0.1482, 0.6482, 0.1308]], "relaxed_in": "r²SCAN", "starting_structure": "a calculated one from the Alexandria database"}, "ground_state": {"method": "r²SCAN", "program": "dft", "energy_above_hull_meV_per_atom": 111, "magnetic_order": "none"}, "notes_on_the_results": {"notes": ["The parameters are for atoms at rest. Velocities are for the γ ray of 73 keV. The splitting has the sign of eQVzz, for the ground level's tabulated quadrupole moment Q of +751 mb (Stone, IAEA, INDC(NDS)-0833, 2021).", "By Löwdin's projections in the DFT code, Ir's d orbitals hold 8.02 electrons, and dxy + dx²−y² − (dxz + dyz)/2 − dz² is −0.12, with z along the axis of Vzz. These counts move charge from anions to cations, so they compare only between sites with like neighbours, and to about 0.03 electron. A positive imbalance makes Vzz more positive, but uneven p orbitals, which aren't counted, often outweigh it.", "The isomer shift is against Ir metal, from the density at the nucleus by a straight line that is fitted to the measured shifts of 7 sites. So few sites make the known error itself unsure, and five of them are complex ions, which we calculated in salts of our own choice."]}, "run_times": {"this_property": ["r²SCAN single point with electric field gradients (12 atoms, 1,024 k-points): 47 s on 4 vCPUs (Intel Xeon).", "r²SCAN single point with electric field gradients on a coarser k-mesh as a check (12 atoms, 8×8×8 k-mesh): 54 s on 4 vCPUs (Intel Xeon).", "r²SCAN single point (12 atoms, 8×8×8 k-mesh): 46 s on 4 vCPUs (Intel Xeon).", "Together these used 9.8 vCPU-minutes."]}}